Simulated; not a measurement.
{"formula": "CuZn2GaSe4", "space_group": "I-42m", "property": "spin–orbit splittings at the band edges", "method": {"name": "r²SCAN with spin–orbit coupling", "program": "dft", "known_error": "In our tests on 11 semiconductors with no atom heavier than tellurium, r²SCAN's split-off energies were typically 5% under the measured ones (in Carrier and Wei, arXiv:cond-mat/0403409), while its gaps are usually too narrow, and its spin splittings have had only one test against measurement (Sakano et al., arXiv:1205.3005)."}, "notes": ["The bands, and so the gap, were made self-consistent with spin–orbit coupling, with no atom moved.", "The remaining notes are on the crystal's structure and ground state.", "r²SCAN puts Cu's and Ag's filled d levels too high, so such a compound's gap is typically 0.6 to 1.1 eV too narrow, and can close."], "caution": "Some of these results are doubtful; see the notes after them.", "values": {"r²SCAN_gap_without_the_coupling_eV": 1.04, "r²SCAN_gap_with_the_coupling_eV": 1.0, "valence_top_at": "Γ", "conduction_bottom_at": "Γ", "valence_split_off_energy_eV": 0.16, "valence_spin_splitting_meV": 1, "valence_spin_splitting_coefficient_α_eV_Å": 0.1, "conduction_spin_splitting_meV": 0, "conduction_spin_splitting_coefficient_α_eV_Å": "under 0.05"}, "structure": {"cell": {"a": 5.64, "c": 11.201}, "sites": [["Cu", "2a", 0, 0, 0], ["Zn", "4d", 0, 0.5, 0.25], ["Ga", "2b", 0, 0, 0.5], ["Se", "8i", 0.2492, 0.2492, 0.1225]], "relaxed_in": "r²SCAN", "starting_structure": "a calculated one from the Materials Project"}, "ground_state": {"method": "r²SCAN", "program": "dft", "energy_above_hull_meV_per_atom": 4, "magnetic_order": "none"}, "notes_on_the_results": {"notes": ["r²SCAN's gap with the coupling, 1.00 eV, is well under HSE06's with spin–orbit coupling, 1.76, which can make the spin splittings many times too large.", "Without the coupling, the valence edge at Γ has three levels within 71 meV. With it, the second pair of levels there lies 54 meV lower than the first, and the third 197 meV lower. That fits one threefold level which the crystal field has split, with a split-off energy of 161 meV, though the levels' orbitals weren't examined.", "Without the coupling, the conduction edge isn't a threefold level that lies clear of the other bands, so it gets no split-off energy.", "Spins at the valence edge: the band's two branches lie within 1 meV of each other. Near Γ they part by 2αk, with a linear coefficient α of 0.10 eV Å across [0 0 1] and next to nothing along it. The spins turn the opposite way to k as k goes round the point, in Dresselhaus's pattern. Their component along any one axis makes up at most 50% of their squared length, with each direction of k weighted by its splitting squared.", "Spins at the conduction edge: the band's two branches lie within 1 meV of each other. Near Γ they have no splitting that is linear in k, or one with a coefficient under 0.05 eV Å."]}, "run_times": {"this_property": ["r²SCAN+SOC single point with band energies (8 atoms, 75 k-points, with a search for the band edges): 1.7 min on 16 vCPUs (AMD EPYC)."]}}